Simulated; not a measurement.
{"formula": "YCu2P2", "space_group": "P-3m1", "property": "relaxed structure and formation energy", "method": {"name": "r²SCAN", "program": "dft", "known_error": "On compounds other than oxides and halides in our tests, it missed measured formation enthalpies by 0.06 eV per atom and volumes by 1.6% on average. Its competing phases and elements may have used any of our builds. Put on one zero, their energies agreed within 0.13 meV per atom in nine of ten, but about one magnetic run in fifty ended in another state."}, "notes": ["A learned potential took the relaxation's first steps, and DFT finished it. No distortion of lower symmetry was looked for, except any that an order of spins or orbitals brings, so the crystal may be unstable against one.", "The hull is built from a list of measured and predicted phases of these elements, in the same method. Most of those were relaxed by a learned potential and then loosely by DFT, which in a few left the potential's cell as it was.", "In our tests the cohesive energies of 22 transition metals missed by 0.4 eV per atom on average, and a compound carries its elements' errors in proportion.", "The states at the Fermi level are averaged over about 0.1 eV.", "The formation energy is relative to hcp Y (ferromagnetic in r²SCAN, unlike the real metal; the moments lower that metal by about 40 meV per Y atom), fcc Cu and black P (measured enthalpies usually start from red P or else from white P, which lies higher).", "Our list of phases has no other structure of this formula, so none was compared."], "structure": {"cell": {"a": 3.893, "c": 6.408}, "sites": [["Y", "1a", 0, 0, 0], ["Cu", "2d", "1/3", "2/3", 0.3645], ["P", "2d", "1/3", "2/3", 0.7333]], "relaxed_in": "r²SCAN", "before_relaxation": {"source": "a calculated one from the Alexandria database", "space_group": "P-3m1", "cell": {"a": 3.921, "c": 6.402}, "sites": [["Y", "1a", 0, 0, 0], ["Cu", "2d", "1/3", "2/3", 0.3626], ["P", "2d", "1/3", "2/3", 0.7343]]}}, "values": {"formation_energy_eV_per_atom": -0.837, "energy_above_hull_meV_per_atom": 0, "cohesive_energy_eV_per_atom": 4.57, "band_gap_eV": 0.0, "states_at_fermi_level_per_eV_per_atom": 0.46, "unenhanced_sommerfeld_coefficient_mJ_per_K2_per_mol_of_atoms": 1.09, "density_g_per_cm3": 5.49, "volume_Å3_per_atom": 16.82, "magnetic_order": "none", "dimensions_of_bonding": 3, "is_polar": false, "nearest_neighbours_Å": {"Cu–P": 2.33, "Y–P": 2.82}, "neighbours": {"Y": "6 P at 2.82 Å and 6 Cu at 3.24 Å [YP₆ octahedron]", "Cu": "4 P (3 at 2.33 and 1 at 2.36 Å), 3 Cu at 2.84 Å and 3 Y at 3.24 Å [CuP₄ tetrahedron, angles 106 to 113°]", "P": "4 Cu (3 at 2.33 and 1 at 2.36 Å) and 3 Y at 2.82 Å"}, "shortest_distances_of_other_pairs_Å": {"Y–Y": 3.89}, "lowest_mixture_of_other_formulas": [{"formula": "Y2Cu3P3", "space_group": "Pnma", "share_of_atoms": 0.8, "formation_energy_eV_per_atom": -1.001, "structure_is_by_analogy": true}, {"formula": "Cu2P", "space_group": "Fm-3m", "share_of_atoms": 0.1, "formation_energy_eV_per_atom": -0.123, "structure_is_from": "Alexandria"}, {"formula": "CuP2", "space_group": "P2_1/c", "share_of_atoms": 0.1, "formation_energy_eV_per_atom": -0.169, "structure_is_from": "the Materials Project"}], "energy_above_that_mixture_meV_per_atom": -7}, "notes_on_the_results": {"notes": ["Through its 6 P, Y shares edges with 6 Y and 6 Cu, and corners with 12 Cu. Through its 4 P, Cu shares edges with 3 Y and 3 Cu, and corners with 6 Y and 6 Cu (Cu–P–Cu 113°).", "The relaxed crystal is itself among the listed phases, one from Alexandria.", "No lower state came from starting with parallel spins."]}, "run_times": {"relaxation_and_ground_state": ["The learned potential PET-MAD, first guess at the structure, which DFT may not use (5 atoms): 14 s on 4 vCPUs (Intel Xeon).", "r²SCAN single point, 5 runs (5 atoms): from 8 s (144 k-points, spin-polarised) to 12 s (1,352 k-points) on 4 vCPUs (AMD EPYC), summing to 44 s.", "r²SCAN relaxation (5 atoms, 450 k-points, 6 steps): 13 s on 4 vCPUs (AMD EPYC).", "r²SCAN single point with band energies (5 atoms, 600 k-points, bands at 320 k-points): 13 s on 4 vCPUs (AMD EPYC).", "Together these used 5.6 vCPU-minutes."]}}